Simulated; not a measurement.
{"formula": "Ca3YTi4O12", "space_group": "Pm", "property": "Bader charges", "method": {"name": "r²SCAN+U (U = 1.4 eV on Ti), with Bader's analysis of the density", "program": "our DFT code", "known_error": "In our tests on over 100 crystals, our DFT code's and VASP's mean charges of an element differed by 0.01 e in the median, and by about 0.3 e at most, in perchlorates, where our DFT code's match a calculation with all the electrons."}, "notes": ["A Bader charge is not an oxidation state: in a salt it's usually smaller, and in an alloy it also counts how the atoms share the space.", "Our own script averages the atoms' charges, and gives any maximum of the density on a bond between two like atoms of a non-metal or metalloid to those atoms.", "Electrons between the atoms, as in an electride, count as an atom's unless the density has a maximum there.", "The remaining notes are on the crystal's structure and ground state.", "r²SCAN+U can choose the wrong magnetic order, or give one to a crystal that really has none."], "caution": "The crystal's structure or ground state is in some doubt; see the notes after the results.", "structure": {"cell": {"a": 5.355, "b": 7.646, "c": 5.491, "beta": 90.19}, "sites": [["Ca", "1a", 0, 0, 0], ["Ca", "1a", 0.4802, 0, 0.4961], ["Ca", "1b", 0.5026, 0.5, 0.594], ["Y", "1b", 0.9799, 0.5, 0.1052], ["Ti", "2c", 0.4889, 0.2482, 0.0439], ["Ti", "2c", 0.9935, 0.2482, 0.5486], ["O", "1a", 0.5705, 0, 0.0679], ["O", "1a", 0.9079, 0, 0.5687], ["O", "1b", 0.0754, 0.5, 0.5177], ["O", "1b", 0.395, 0.5, 0.021], ["O", "2c", 0.1936, 0.2122, 0.249], ["O", "2c", 0.2898, 0.207, 0.7494], ["O", "2c", 0.7024, 0.2994, 0.3321], ["O", "2c", 0.7929, 0.3001, 0.8442]], "relaxed_in": "r²SCAN+U (U = 1.4 eV on Ti)", "starting_structure": "a calculated one from the Materials Project"}, "values": {"mean_charges_e": {"Ca": 1.6, "Y": 2.24, "Ti": 2.3, "O": -1.35}, "mean_basin_volumes_Å3": {"Ca": 11.3, "Y": 12.1, "Ti": 6.9, "O": 12.6}}, "ground_state": {"method": "r²SCAN+U", "program": "our DFT code", "energy_above_hull_meV_per_atom": 0, "magnetic_order": "ferromagnetic"}, "notes_on_the_results": {"notes": ["The remaining notes are on the crystal's structure and ground state.", "The ground state's Fermi level lies about 0.6 eV above a gap of about 2.9 eV, with 1 electron between them for every 20 atoms.", "The crystal comes out as a metal with its U, which suits insulators: a U favours moments, and an order of charges or orbitals that would open a gap can be missed."]}, "run_times": {"this_property": ["Our DFT code, r²SCAN+U single point with Bader charges (20 atoms, 480 k-points, spin-polarised): 2.8 min on 16 vCPUs (AMD EPYC)."]}}